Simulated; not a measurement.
{"formula": "Sr4Ag2Au5", "space_group": "P2/m", "property": "relaxed structure and formation energy", "method": {"name": "r²SCAN", "program": "our DFT code", "known_error": "On alloys and other crystals with few anions or none in our tests, it missed measured formation enthalpies by 0.05 eV per atom and volumes by 1.5% on average. Its competing phases and elements may have used any of our builds. Put on one zero, their energies agreed within 0.13 meV per atom in nine of ten, but about one magnetic run in fifty ended in another state."}, "notes": ["The values with spin–orbit coupling rest on a further run, with no atom moved. All the others leave it out. In our tests on six compounds, our DFT code and VASP differed by 0.01 eV per atom on average in the coupling's effect on the formation energy.", "The hull is built from a list of measured and predicted phases of these elements, in the same method. Most of those were relaxed by a learned potential and then loosely by DFT, which in a few left the potential's cell as it was.", "In our tests the cohesive energies of 22 transition metals missed by 0.4 eV per atom on average, and a compound carries its elements' errors in proportion.", "The states at the Fermi level are averaged over about 0.1 eV.", "A label such as Sr1 counts that element's sites, in the structure's order.", "The formation energy is relative to fcc Sr (ferromagnetic in r²SCAN, unlike the real metal; the moments lower that metal by about 8 meV per Sr atom), fcc Ag and fcc Au.", "Our list of phases has no other structure of this formula, so none was compared."], "values": {"formation_energy_eV_per_atom": -0.624, "energy_above_hull_meV_per_atom": 57, "cohesive_energy_eV_per_atom": 3.35, "band_gap_eV": 0.0, "states_at_fermi_level_per_eV_per_atom": 0.32, "unenhanced_sommerfeld_coefficient_mJ_per_K2_per_mol_of_atoms": 0.76, "density_g_per_cm3": 8.82, "volume_Å3_per_atom": 26.54, "magnetic_order": "none", "formation_energy_with_spin_orbit_eV_per_atom": -0.612, "band_gap_with_spin_orbit_eV": 0.0, "states_at_fermi_level_with_spin_orbit_per_eV_per_atom": 0.33, "dimensions_of_bonding": 3, "is_polar": false, "nearest_neighbours_Å": {"Ag–Ag": 2.65, "Ag–Au": 2.72, "Au–Au": 2.8, "Sr–Au": 3.12}, "neighbours": {"Sr1": "6 Au (2 at 3.19, 2 at 3.27 and 2 at 3.49 Å) and 4 Ag (2 at 3.37 and 2 at 3.51 Å)", "Sr2": "8 Au at 3.12 to 3.54 Å and 2 Ag at 3.27 Å", "Ag": "1 Ag at 2.65 Å, 2 Au at 2.72 and 2.73 Å and 6 Sr (2 at 3.27, 2 at 3.37 and 2 at 3.51 Å)", "Au1": "4 Au (2 at 2.98 and 2 at 3.31 Å) and 4 Sr at 3.21 Å", "Au2": "1 Ag at 2.72 Å, 2 Au at 2.80 and 3.31 Å and 6 Sr (2 at 3.19, 2 at 3.22 and 2 at 3.49 Å)", "Au3": "1 Ag at 2.73 Å, 2 Au at 2.98 and 3.01 Å and 6 Sr (2 at 3.12, 2 at 3.27 and 2 at 3.54 Å)"}, "lowest_mixture_of_other_formulas": [{"formula": "Sr4Ag3Au5", "space_group": "Pm", "share_of_atoms": 0.545, "formation_energy_eV_per_atom": -0.631, "structure_is_by_analogy": true}, {"formula": "Sr3Au4", "space_group": "Immm", "share_of_atoms": 0.318, "formation_energy_eV_per_atom": -0.812, "structure_is_by_analogy": true}, {"formula": "SrAgAu", "space_group": "Pnma", "share_of_atoms": 0.136, "formation_energy_eV_per_atom": -0.576, "structure_is_by_analogy": true}], "energy_above_that_mixture_meV_per_atom": 57}, "structure": {"cell": {"a": 7.765, "b": 4.181, "c": 8.997, "beta": 92.21}, "sites": [["Sr", "2m", 0.2297, 0, 0.3641], ["Sr", "2m", 0.2671, 0, 0.8679], ["Ag", "2n", 0.4303, 0.5, 0.6321], ["Au", "1b", 0, 0.5, 0], ["Au", "2n", 0.0806, 0.5, 0.6416], ["Au", "2n", 0.3646, 0.5, 0.115]], "relaxed_in": "r²SCAN", "before_relaxation": {"source": "a calculated one from the Alexandria database", "space_group": "P2/m", "cell": {"a": 7.705, "b": 4.403, "c": 8.792, "beta": 90.88}, "sites": [["Sr", "2m", 0.2381, 0, 0.3736], ["Sr", "2m", 0.2661, 0, 0.8714], ["Ag", "2n", 0.419, 0.5, 0.6339], ["Au", "1b", 0, 0.5, 0], ["Au", "2n", 0.0613, 0.5, 0.656], ["Au", "2n", 0.3609, 0.5, 0.1172]]}}, "notes_on_the_results": {"notes": ["DFT reaches this structure both by itself and after a learned potential has taken the relaxation's first steps. No distortion of lower symmetry was looked for, except any that an order of spins or orbitals brings, so the crystal may be unstable against one.", "No lower state came from starting with parallel spins."]}, "run_times": {"relaxation_and_ground_state": ["The learned potential PET-MAD, first guess at the structure, which DFT may not use (11 atoms): 21 s on 4 vCPUs (AMD EPYC).", "Our DFT code, r²SCAN single point, 3 runs (11 atoms): from 13 s (108 k-points, light settings) to 20 s (36 k-points, spin-polarised) on 4 vCPUs, summing to 53 s.", "Our DFT code, r²SCAN single point, 3 runs (11 atoms): from 9 s (108 k-points, spin-polarised, light settings) to 13 s (320 k-points) on 16 vCPUs (AMD EPYC), summing to 33 s.", "Our DFT code, r²SCAN relaxation, 4 runs (11 atoms): from 12 s (54 k-points, 4 steps) to 30 s (320 k-points, 4 steps) on 16 vCPUs (AMD EPYC), summing to 81 s.", "Our DFT code, r²SCAN single point with band energies (11 atoms, 168 k-points, bands at 239 k-points): 18 s on 16 vCPUs (AMD EPYC).", "Our DFT code, r²SCAN single point with density of states (11 atoms, 72 k-points, 576-point k-mesh for the density of states): 9 s on 16 vCPUs (AMD EPYC).", "Our DFT code, r²SCAN+SOC single point with density of states (11 atoms, 72 k-points, 576-point k-mesh for the density of states): 54 s on 16 vCPUs (AMD EPYC).", "Together these used 57 vCPU-minutes."]}}